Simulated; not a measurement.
{"material": "P6₃/mmc V₂AlC(0001) on R-3c InF₃(0001)", "family": "metals on semiconductors and insulators", "design": {"substrate": "InF3", "film": "V2AlC", "fit": 1}, "method": "One abrupt interface between two stoichiometric slabs in vacuum, at 0 K, with the film strained to the substrate. Indices are on the axes of each space group's standard setting. Each crystal was relaxed beforehand in r²SCAN+rVV10 in VASP. The learned potential PET-MAD ranked its faces and endings, and with D3 chose the arrangement, and but for magnetic metals and some other magnets set the film's thinning and inner displacements and each slab's far face, which DFT holds as they are. r²SCAN+rVV10 in our DFT code (PAW, 480 eV, dipole correction) relaxed up to 6 Å on each side of the interface, and the same atoms of each slab alone, for up to three pairs of endings. The values are those of the pair with the highest work of separation less the cost of its two cuts, which is the potential's less what the bare slabs gain in DFT. Band edges are those of the unstrained bulk crystals in HSE06, plus any spin–orbit shift from r²SCAN in VASP, lined up by the atoms' potentials in each slab's middle, and followed to the interface along any field there.", "check_against_measurements": {"summary": "The barriers were compared with published measurements on 249 pairs, whatever face was measured and with a pair's two barriers related by its measured gap, and were 0.45 eV off for electrons and 0.53 for holes (root mean square), with the largest misses on wide gaps. Their differences between two substrates under one metal beat predicting none, though for electrons only narrowly without the gaps of over 5 eV, but those between two metals on one substrate didn't: they were 0.44 eV off against 0.38, though 70% of those measured at 0.2 eV or more had the right sign. The works were compared with those of 62 pairs, mostly from liquid drops on ceramics or glass and then raised by 28% (the median by which the solid metals' calculated surface energies exceed their liquids' measured surface tensions), and were 0.76 J/m² too high on average, most of all on nitrides, SiC and diamond, and their differences were worse than predicting none (1.04 against 0.54 J/m²). The dipole is unchecked. Where two metals' barriers were calculated to differ by 0.65 eV or more, the measured difference was typically a third of that, so a ranking of metals is the calculation's, and may not hold in real contacts. The 25 electron barriers that were calculated at 0.6 eV or less, with 1.5 eV or more for holes, were 0.5 eV too low on average. About a fifth of the library was added after this comparison: most of its magnets, ordered alloys and semimetals, every crystal of over 24 atoms, and those with Pr, Nd or a noble gas. Eleven electron barriers with those metals, seven of them Cr's, were then 0.77 eV off, or 0.43 without Cr on BN, which was 2.2 eV too low. Three more were stopped unfinished.", "properties": {"electron barrier": {"bar": "missed, with an error in a change of substrate of 0.63 eV, against a bar of 0.40 and 1.31 for predicting no change", "least_change_taken_as_resolved": "0.65 eV"}, "hole barrier": {"bar": "missed, with an error in a change of substrate of 0.80 eV, against a bar of 0.40 and 1.71 for predicting no change", "least_change_taken_as_resolved": "0.8 eV"}}, "failed": {"a barrier's change between two metals on one substrate": "an error of 0.44 eV, against a bar of 0.40 and 0.38 for predicting no change", "work of separation": "an error in a change of 1.04 J/m², against a bar of 0.45 and 0.54 for predicting no change"}}, "known_limit": "Against measurements of liquid metals on crystals with a gap, this method's works of separation did worse than predicting no change. They are those of ideal, clean faces, and can be many times the measured ones, above all on diamond, SiC and nitrides. Our DFT code often warns that a k-mesh, which is shifted off Γ, lacks the crystal's symmetry. For 107 bulk crystals with that warning, the HSE06 gaps were within 0.1 eV of VASP's. Its effect on the slabs is untested.", "warnings": ["Nothing tests how far the two crystals would react in time, or whether this interface could be grown. Other faces, endings or oxygen contents can give very different values."], "caution": "Some of these results are doubtful; see the notes after them.", "substrate": {"formula": "InF3", "space_group": "R-3c", "lattice_lengths_A": [5.083, 5.083, 14.821], "face": "(0001)", "cells_in_the_ending": 2, "outer_planes_before_relaxing": "In, F₆ at 1.2 Å, In₂ at 2.5 Å", "on_the_relaxed_bare_face": "each element's outermost atom lies at a depth of 0.0 Å for F and 0.8 Å for In", "hse06_gap_eV": 6.44, "r2scan_rvv10_gap_without_spin_orbit_coupling_eV": 5.04, "spin_orbit_coupling_included": true, "bare_ionisation_energy_eV": 11.15, "bare_electron_affinity_eV": 4.71}, "film": {"formula": "V2AlC", "space_group": "P6_3/mmc", "lattice_lengths_A": [2.88, 2.88, 13.097], "face": "(0001)", "cells_in_the_ending": 1, "outer_planes_before_relaxing": "V, C at 1.1 Å, V at 2.3 Å", "on_the_relaxed_bare_face": "each element's outermost atom lies at a depth of 0.0 Å for V, 1.0 Å for C and 4.3 Å for Al", "note": "The lattice lengths are the unstrained crystal's, and the bare levels the strained film's.", "bare_work_function_eV": 4.84}, "fit": "6 cells of V₂AlC(0001) on 2 of InF₃(0001), with [1-100] along [11-20], in 44.7 Å² and 112 atoms; the film is strained by +1.9% and +1.9% in the plane and −1.2% along its normal", "values": {"electron_barrier_eV": 0.12, "hole_barrier_eV": 6.32, "work_of_separation_J_per_m2": 2.44, "shortest_distance_across_A": 1.9, "interface_dipole_eV": 0.01}, "standard_errors": {"electron_barrier_eV": 0.2, "hole_barrier_eV": 0.2, "interface_dipole_eV": 0.2}, "definitions": {"electron_barrier_eV": "The substrate's conduction edge less the Fermi level.", "hole_barrier_eV": "The Fermi level less the substrate's valence edge.", "work_of_separation_J_per_m2": "The energy to part the interface into two relaxed slabs, with the film still strained.", "shortest_distance_across_A": "The shortest distance between an atom of the substrate and one of the film.", "interface_dipole_eV": "How far joining raises the film's levels against the substrate's, from where a common vacuum level puts them.", "standard_errors": "Rough allowances for tied endings, a field in a slab, charge in r²SCAN's bands or a semimetal's gap on the k-mesh. They aren't statistical, and leave out the method's own error."}, "search": ["the learned potential PET-MAD, with D3's dispersion, relaxed 32 placings of 2 pairs of endings, and has a work of separation of 3.05 J/m² for this one", "InF₃(0001) is made neutral by a partly filled outer plane, and ends, before relaxing and in 2 cells of its face, in In, F₆ at 1.2 Å, In₂ at 2.5 Å", "V₂AlC ends, before relaxing and in one cell of its face, in V, C at 1.1 Å, V at 2.3 Å"], "other_endings": ["in the same DFT with V₂AlC ending in Al, V at 2.1 Å, which ranks 0.46 J/m² behind: electron barrier 0.21 eV, hole barrier 6.22 eV, dipole −0.71 eV and work of separation 1.94 J/m², with a bare work function of 4.22 eV for V₂AlC and Al–F nearest across (its joined cell's furthest atom, of F, moved 1.66 Å; less sure, for charge in r²SCAN's own bands, a rearranged joined cell, a rearranged bare slab and the start of a reaction or of mixing)"], "bonding": "shortest distance across 1.90 Å (V–F, the film's atom first); contacts within 1.17 times their covalent radii and 0.7 Å of both atoms' shortest: V–F 17.9 per nm² at 1.90–2.21 Å, V–In 2.2 per nm² at 2.66 Å", "structure": {"cell_A": [[-2.541, 4.402, 0.0], [-7.624, -4.402, 0.0], [0.0, 0.0, 44.8]], "symbols": "In F F F F F F In In F F F F F F In In F F F F F F In In F F F F F F In In F F F F F F In In F F F F F F In In F F F F F F In In F F F F F F In Al V C V Al V C V Al V C V Al V C V Al V C V Al V C V Al V C V Al V C V Al V C V Al V C V Al V C V Al V C V", "substrate_atoms": 64, "positions_from_the_learned_potential_A": [[-4.9, -2.67, 8.26], [-5.33, 1.79, 7.49], [-2.08, 1.09, 7.35], [-4.35, -0.77, 7.67], [-6.88, -2.54, 7.51], [-7.57, -0.06, 7.25], [-2.8, 3.58, 7.36], [-2.24, -0.78, 8.2], [-8.66, -1.65, 8.1], [-3.27, -0.03, 9.9], [-6.12, 1.4, 9.87], [-3.45, 3.02, 9.75], [-8.6, -0.09, 9.6], [-0.88, 1.47, 9.76], [-5.87, -1.54, 9.79], [-5.06, -0.01, 10.98], [-0.01, 0.02, 11.02], [-1.67, 0.04, 12.22], [-1.74, 2.93, 12.22], [-4.21, 1.43, 12.22], [-6.76, 0.04, 12.22], [-4.28, -1.47, 12.22], [-6.76, -2.97, 12.22], [-2.54, 1.47, 13.46], [-7.62, 1.47, 13.46], [-3.41, 2.9, 14.69], [-3.35, 0.0, 14.69], [-8.49, -2.9, 14.69], [-5.95, -1.5, 14.69], [-8.43, 0.0, 14.69], [-5.95, 1.5, 14.69], [-5.08, 2.93, 15.93], [-7.62, -1.47, 15.93], [-9.3, -1.43, 17.16], [-6.82, -2.93, 17.16], [-1.67, -0.04, 17.16], [-4.21, -1.43, 17.16], [-4.28, 1.47, 17.16], [-6.76, -0.04, 17.16], [-10.17, 0.0, 18.4], [-5.08, 0.0, 18.4], [-0.87, 1.43, 19.63], [-3.35, 2.93, 19.63], [-8.49, 0.04, 19.63], [-5.95, 1.43, 19.63], [-5.89, -1.47, 19.63], [-3.41, 0.04, 19.63], [-2.54, 1.46, 20.76], [-5.08, -2.92, 20.85], [-6.83, -2.86, 22.06], [-7.02, 0.01, 22.38], [-1.94, 2.93, 22.17], [-4.25, 1.47, 21.89], [-1.69, 0.19, 22.23], [-4.32, -1.46, 22.17], [-7.93, -1.68, 23.34], [-4.95, 2.97, 23.28], [-8.47, -0.19, 24.77], [-0.83, 1.36, 24.8], [-6.22, -1.66, 24.55], [-3.12, 0.16, 24.67], [-4.15, -1.72, 25.62], [-3.31, 2.93, 24.84], [-5.47, 0.47, 24.31], [-6.73, -0.11, 37.55], [-8.44, -0.12, 35.36], [-7.59, 1.35, 34.26], [-6.74, -0.12, 33.15], [-8.44, -0.12, 31.02], [-6.75, -0.14, 28.89], [-7.63, 1.35, 27.79], [-8.41, -0.1, 26.71], [-1.65, 2.82, 37.55], [-3.35, 2.82, 35.36], [-2.51, 4.28, 34.26], [-1.66, 2.82, 33.15], [-3.36, 2.82, 31.02], [-1.67, 2.83, 28.87], [-2.51, 4.29, 27.72], [-3.38, 2.81, 26.71], [-6.73, -3.05, 37.55], [-0.81, 1.35, 35.36], [-7.59, -1.59, 34.26], [-6.74, -3.05, 33.15], [-0.81, 1.35, 31.02], [-6.76, -3.04, 28.87], [-7.6, -1.58, 27.73], [-0.82, 1.35, 26.73], [-4.19, 1.36, 37.55], [-5.9, 1.35, 35.36], [-5.05, 2.82, 34.26], [-4.2, 1.35, 33.15], [-5.9, 1.35, 31.02], [-4.18, 1.35, 28.89], [-5.04, 2.85, 27.79], [-5.89, 1.31, 26.86], [-1.65, -0.11, 37.55], [-3.35, -0.12, 35.36], [-2.51, 1.35, 34.26], [-1.66, -0.12, 33.15], [-3.36, -0.12, 31.02], [-1.66, -0.1, 28.88], [-2.51, 1.37, 27.73], [-3.38, -0.1, 26.68], [-4.19, -1.58, 37.55], [-5.9, -1.58, 35.36], [-5.05, -0.12, 34.26], [-4.2, -1.59, 33.15], [-5.9, -1.59, 31.02], [-4.19, -1.6, 28.92], [-5.02, -0.17, 27.85], [-5.89, -1.54, 26.67]], "relaxed_positions_A": [[-4.9, -2.67, 8.26], [-5.33, 1.79, 7.49], [-2.08, 1.09, 7.35], [-4.35, -0.77, 7.67], [-6.88, -2.54, 7.51], [-7.57, -0.06, 7.25], [-2.8, 3.58, 7.36], [-2.24, -0.78, 8.2], [-8.66, -1.65, 8.1], [-3.27, -0.03, 9.9], [-6.12, 1.4, 9.87], [-3.45, 3.02, 9.75], [-8.6, -0.09, 9.6], [-0.88, 1.47, 9.76], [-5.87, -1.54, 9.79], [-5.06, -0.01, 10.98], [-0.01, 0.02, 11.02], [-1.67, 0.04, 12.22], [-1.74, 2.93, 12.22], [-4.21, 1.43, 12.22], [-6.76, 0.04, 12.22], [-4.28, -1.47, 12.22], [-6.76, -2.97, 12.22], [-2.54, 1.47, 13.46], [-7.62, 1.47, 13.46], [-3.41, 2.9, 14.69], [-3.35, 0.0, 14.69], [-8.49, -2.9, 14.69], [-5.95, -1.5, 14.69], [-8.43, 0.0, 14.69], [-5.95, 1.5, 14.69], [-5.08, 2.93, 15.93], [-7.62, -1.47, 15.93], [-9.3, -1.43, 17.16], [-6.82, -2.93, 17.16], [-1.67, -0.04, 17.16], [-4.21, -1.43, 17.16], [-4.28, 1.47, 17.16], [-6.76, -0.04, 17.16], [-10.17, 0.0, 18.4], [-5.08, 0.0, 18.4], [-0.87, 1.43, 19.63], [-3.35, 2.93, 19.63], [-8.49, 0.04, 19.63], [-5.95, 1.43, 19.63], [-5.89, -1.47, 19.63], [-3.41, 0.04, 19.63], [-2.54, 1.45, 20.82], [-5.08, -2.91, 20.91], [-6.86, -2.82, 22.04], [-7.05, 0.02, 22.34], [-1.91, 2.92, 22.19], [-4.3, 1.49, 21.82], [-1.7, 0.13, 22.21], [-4.32, -1.43, 22.16], [-7.91, -1.63, 23.39], [-4.95, 2.93, 23.32], [-8.46, -0.17, 24.81], [-0.83, 1.38, 24.83], [-6.2, -1.66, 24.58], [-3.08, 0.16, 24.69], [-4.11, -1.76, 25.64], [-3.29, 2.98, 24.88], [-5.35, 0.48, 24.49], [-6.72, -0.13, 37.63], [-8.43, -0.13, 35.44], [-7.58, 1.33, 34.34], [-6.73, -0.14, 33.23], [-8.43, -0.13, 31.1], [-6.74, -0.16, 28.96], [-7.62, 1.32, 27.87], [-8.41, -0.11, 26.78], [-1.64, 2.81, 37.63], [-3.34, 2.8, 35.44], [-2.5, 4.27, 34.34], [-1.65, 2.8, 33.23], [-3.34, 2.8, 31.1], [-1.66, 2.81, 28.92], [-2.5, 4.28, 27.78], [-3.37, 2.8, 26.78], [-6.72, -3.06, 37.63], [-0.8, 1.33, 35.44], [-7.58, -1.6, 34.34], [-6.73, -3.07, 33.23], [-0.8, 1.33, 31.1], [-6.75, -3.06, 28.93], [-7.61, -1.6, 27.8], [-0.8, 1.34, 26.77], [-4.18, 1.34, 37.63], [-5.88, 1.33, 35.44], [-5.04, 2.8, 34.34], [-4.19, 1.33, 33.23], [-5.89, 1.33, 31.1], [-4.16, 1.32, 28.96], [-5.01, 2.83, 27.88], [-5.88, 1.32, 26.97], [-1.64, -0.13, 37.63], [-3.34, -0.13, 35.44], [-2.5, 1.33, 34.34], [-1.65, -0.14, 33.23], [-3.34, -0.13, 31.1], [-1.64, -0.11, 28.93], [-2.48, 1.36, 27.8], [-3.35, -0.14, 26.77], [-4.18, -1.6, 37.63], [-5.88, -1.6, 35.44], [-5.04, -0.14, 34.34], [-4.19, -1.6, 33.23], [-5.89, -1.6, 31.1], [-4.19, -1.61, 28.99], [-5.01, -0.18, 27.9], [-5.87, -1.59, 26.76]], "largest_force_eV_per_A": 0.062}, "notes_on_the_results": {"warnings": ["InF₃'s bare levels, and so the dipole, are those of its partly filled plane, and may be far from a real surface's. So may the line-up, where the crystals hardly bond.", "The Fermi level has reached r²SCAN's own conduction band, whose carriers hold it back, so the barriers are less sure. The edges are read just behind the relaxed atoms.", "The joined cell has rearranged, moving an atom of F in InF₃ by 1.8 Å, and another search could end elsewhere.", "The crystals have begun to react or mix, and the values include that. These atoms have lost at least half of their shortest bonds to their own crystal, and are bonded to the other: 1 F of InF₃ (from In to V).", "Alone, the slab of InF₃ has rearranged, moving an atom of In by 2.2 Å. Its bare levels are that slab's, and the work is measured against it.", "The calculated cell of InF₃ differs in shape from its measured one by over 5%, so the fit and the strains may not be the real crystal's."]}, "run_times": ["structure search with the learned potential PET-MAD and D3 (112 atoms): 336 s on 16 vCPUs (AMD EPYC).", "r²SCAN+rVV10 potentials and edges of a bulk crystal in our DFT code (8 atoms): 10 s on 16 vCPUs (AMD EPYC).", "HSE06 band edges of a bulk crystal in our DFT code (8 atoms): 8 s on 16 vCPUs (Intel Xeon).", "r²SCAN+rVV10 relaxation of a slab in our DFT code, 5 runs (48 to 112 atoms): 25 to 388 s each on 16 vCPUs (AMD EPYC).", "r²SCAN+rVV10 single point of a slab in our DFT code, 5 runs (48 to 112 atoms): 12 to 145 s each on 16 vCPUs (AMD EPYC)."]}